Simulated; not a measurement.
{"material": "Cr(110) on NbO(110) (niobium monoxide structure)", "family": "metal films on metallic oxides", "design": {"metal": "Cr(110)", "substrate": "NbO(110)"}, "interface": "Cr(110) on NbO(110) (niobium monoxide structure)", "metal_structure": "bcc", "model": "A clean film on a clean face, at 0 K. It is strained to a common cell with at least six of its atoms to a layer, and never to a smaller one or a multiple of that, even where the two lattices match, so it usually meets the face at many different sites. The work of adhesion is the work to part them, or twice the metal's surface energy if that is less. The contact angle follows from it by the Young–Dupré equation.", "method": "r²SCAN+rVV10 with PAW at 450 eV, in our DFT code. The learned potential PET-MAD searched for the face's reconstruction and the film's placing, and DFT relaxed the lowest that it found, with the ceramic's lower half held and the film's outer layers rigid. There is no dipole correction. Each material's crystal and surface energy, and an insulator's band edges, were calculated once beforehand, and aren't among this design's timed runs.", "check_against_measurements": {"summary": "No measurement of wetting was found for these crystals, so the values are unchecked. On insulating oxides and halides, the same method's changes were 0.73 J/m² off, against 0.84 for predicting none.", "properties": {}}, "known_limit": "There is no Hubbard U, and no spin unless the metal is a magnet, so the oxide's metal ions at the cut face may be poorly described.", "warnings": ["This method makes chromium far too magnetic, with 2.4 to 2.8 μB inside test films and a lattice constant of 2.945 Å in our DFT code, and 2.7 μB and 2.950 Å for the crystal in VASP, against a measured 0.62 μB and 2.884 Å (as quoted by Harris-Lee et al. 2021, arXiv:2103.02532). Held nonmagnetic, in cells of other strains, its surface energy was a quarter higher, and its work to part about 0.1 J/m² higher on three oxides and 1.0 higher on one nitride. So its values needn't be real chromium's.", "The pair was screened for reactions by a potential with no spin, which can miss this metal's."], "caution": "Some of these results are doubtful; see the notes after them.", "work_of_adhesion_J_per_m2": 3.28, "work_to_part_J_per_m2": 3.28, "work_to_part_before_sides_relax_J_per_m2": 3.6, "work_to_part_by_PET_MAD_J_per_m2": 3.56, "given_back_as_sides_relax_J_per_m2": {"film": 0.19, "ceramic": 0.13}, "contact_angle_degrees": 87, "metal_surface_energy_J_per_m2": 3.13, "ceramic_surface_energy_mean_of_both_faces_J_per_m2": 2.82, "first_layer_above_highest_ceramic_atom_angstrom": 1.85, "first_layer_to_nearest_ceramic_atom": {"Cr–Nb": {"least_angstrom": 2.52, "mean_angstrom": 2.86, "film_atoms": 12, "film_atoms_near_the_least": 7, "near_means_within_angstrom": 0.35}, "Cr–O": {"least_angstrom": 1.91, "mean_angstrom": 2.8, "film_atoms": 12, "film_atoms_near_the_least": 3, "near_means_within_angstrom": 0.35}}, "in_the_top_angstrom_of_a_cell_of_the_bare_face": "1 Nb and 1 O", "area_angstrom2": 75.1, "film_principal_strains": [0.0104, 0.0104], "angle_as_laid_between_film_shortest_in_plane_bond_and_face_shortest_repeat_degrees": 35.3, "k_mesh": [4, 3, 1], "crystals": ["NbO is indexed in Pm-3m, with a = 4.208 Å, as DFT relaxed it. It started from the Crystallography Open Database's entry 1010410, which PET-MAD relaxed first."], "structure_relaxed_by_PET_MAD": {"cell_angstrom": [[-5.952, 4.208, 0.0], [-5.952, -8.417, 0.0], [0.0, 0.0, 26.092]], "elements": ["Nb", "Nb", "Nb", "Nb", "Nb", "Nb", "O", "O", "O", "O", "O", "O", "Nb", "Nb", "Nb", "O", "O", "O", "Nb", "Nb", "Nb", "Nb", "Nb", "Nb", "O", "O", "O", "O", "O", "O", "Nb", "Nb", "Nb", "O", "O", "O", "Nb", "Nb", "Nb", "Nb", "Nb", "Nb", "O", "O", "O", "O", "O", "O", "Nb", "Nb", "Nb", "O", "O", "O", "Cr", "Cr", "Cr", "Cr", "Cr", "Cr", "Cr", "Cr", "Cr", "Cr", "Cr", "Cr", "Cr", "Cr", "Cr", "Cr", "Cr", "Cr", "Cr", "Cr", "Cr", "Cr", "Cr", "Cr", "Cr", "Cr", "Cr", "Cr", "Cr", "Cr", "Cr", "Cr", "Cr", "Cr", "Cr", "Cr", "Cr", "Cr", "Cr", "Cr", "Cr", "Cr", "Cr", "Cr", "Cr", "Cr", "Cr", "Cr"], "positions_angstrom": [[-4.476, -6.314, 5.609], [-4.476, 2.104, 5.609], [-4.476, -2.105, 5.609], [-7.428, -2.103, 5.612], [-7.428, -6.312, 5.612], [-7.428, 2.105, 5.612], [-7.453, -4.209, 5.503], [-1.502, -0.0, 5.503], [-7.453, -0.0, 5.503], [-10.401, -4.209, 5.5], [-4.45, -0.001, 5.5], [-4.45, -4.209, 5.5], [-8.928, -4.21, 6.93], [-2.976, -0.001, 6.93], [-8.928, -0.001, 6.93], [-5.951, -2.105, 7.029], [-5.951, -6.314, 7.029], [-5.951, 2.103, 7.029], [-7.44, -2.104, 8.488], [-7.44, -6.313, 8.488], [-1.488, -2.104, 8.488], [-4.464, -6.313, 8.488], [-4.464, 2.104, 8.488], [-4.464, -2.104, 8.488], [-10.416, -4.208, 8.488], [-4.464, -0.0, 8.488], [-4.464, -4.208, 8.488], [-7.44, -4.208, 8.488], [-1.488, -0.0, 8.488], [-7.44, -0.0, 8.488], [-5.944, -4.212, 9.969], [-0.01, 0.019, 9.969], [-5.948, -0.016, 9.98], [-8.888, -2.093, 9.961], [-3.009, 2.093, 9.999], [-2.987, -2.104, 10.015], [-10.372, -2.101, 11.468], [-4.423, 2.085, 11.696], [-4.472, -2.126, 11.619], [-7.482, -2.082, 11.636], [-7.482, -6.318, 11.544], [-1.505, -2.084, 11.589], [-7.373, -4.2, 11.404], [-1.448, 0.016, 11.45], [-7.376, 0.011, 11.441], [-10.492, -4.218, 11.414], [-4.534, -0.008, 11.459], [-4.518, -4.222, 11.462], [-8.927, -4.205, 12.752], [-3.002, -0.076, 12.867], [-8.892, 0.093, 12.851], [-6.026, -2.304, 12.994], [-5.896, -6.267, 12.762], [-5.953, 2.296, 12.987], [-11.049, -5.028, 14.598], [-13.967, -9.052, 14.903], [-10.145, -7.674, 14.845], [-18.161, -10.497, 14.568], [-13.067, -11.667, 14.619], [-15.005, -6.282, 14.576], [-13.491, -4.078, 14.944], [-16.587, -8.342, 14.857], [-12.676, -6.942, 14.592], [-8.637, -5.697, 14.625], [-15.414, -11.063, 14.587], [-11.466, -9.73, 14.605], [-13.051, -5.591, 16.592], [-16.082, -9.747, 16.549], [-12.062, -8.345, 16.616], [-14.063, -2.706, 16.618], [-15.051, -12.536, 16.563], [-17.016, -6.921, 16.553], [-11.514, -3.421, 16.532], [-14.563, -7.621, 16.628], [-10.626, -6.209, 16.564], [-18.582, -9.055, 16.535], [-13.519, -10.48, 16.597], [-15.539, -4.853, 16.61], [-11.083, -4.841, 18.509], [-14.059, -9.049, 18.509], [-10.091, -7.646, 18.509], [-18.027, -10.452, 18.509], [-13.067, -11.855, 18.509], [-15.051, -6.243, 18.509], [-13.563, -4.139, 18.509], [-16.539, -8.348, 18.509], [-12.571, -6.945, 18.509], [-8.603, -5.542, 18.509], [-15.547, -11.153, 18.509], [-11.579, -9.75, 18.509], [-13.067, -5.542, 20.592], [-16.043, -9.75, 20.592], [-12.075, -8.348, 20.592], [-14.059, -2.736, 20.592], [-15.051, -12.556, 20.592], [-17.035, -6.945, 20.592], [-11.579, -3.438, 20.592], [-14.555, -7.646, 20.592], [-10.587, -6.243, 20.592], [-18.523, -9.049, 20.592], [-13.563, -10.452, 20.592], [-15.547, -4.841, 20.592]]}, "structure_relaxed_by_DFT": {"cell_angstrom": [[-5.952, 4.208, 0.0], [-5.952, -8.417, 0.0], [0.0, 0.0, 26.092]], "elements": ["Nb", "Nb", "Nb", "Nb", "Nb", "Nb", "O", "O", "O", "O", "O", "O", "Nb", "Nb", "Nb", "O", "O", "O", "Nb", "Nb", "Nb", "Nb", "Nb", "Nb", "O", "O", "O", "O", "O", "O", "Nb", "Nb", "Nb", "O", "O", "O", "Nb", "Nb", "Nb", "Nb", "Nb", "Nb", "O", "O", "O", "O", "O", "O", "Nb", "Nb", "Nb", "O", "O", "O", "Cr", "Cr", "Cr", "Cr", "Cr", "Cr", "Cr", "Cr", "Cr", "Cr", "Cr", "Cr", "Cr", "Cr", "Cr", "Cr", "Cr", "Cr", "Cr", "Cr", "Cr", "Cr", "Cr", "Cr", "Cr", "Cr", "Cr", "Cr", "Cr", "Cr", "Cr", "Cr", "Cr", "Cr", "Cr", "Cr", "Cr", "Cr", "Cr", "Cr", "Cr", "Cr", "Cr", "Cr", "Cr", "Cr", "Cr", "Cr"], "positions_angstrom": [[-4.476, -6.314, 5.609], [-4.476, 2.104, 5.609], [-4.476, -2.105, 5.609], [-7.428, -2.103, 5.612], [-7.428, -6.312, 5.612], [-7.428, 2.105, 5.612], [-7.453, -4.209, 5.503], [-1.502, -0.0, 5.503], [-7.453, -0.0, 5.503], [-10.401, -4.209, 5.5], [-4.45, -0.001, 5.5], [-4.45, -4.209, 5.5], [-8.928, -4.21, 6.93], [-2.976, -0.001, 6.93], [-8.928, -0.001, 6.93], [-5.951, -2.105, 7.029], [-5.951, -6.314, 7.029], [-5.951, 2.103, 7.029], [-7.44, -2.104, 8.488], [-7.44, -6.313, 8.488], [-1.488, -2.104, 8.488], [-4.464, -6.313, 8.488], [-4.464, 2.104, 8.488], [-4.464, -2.104, 8.488], [-10.416, -4.208, 8.488], [-4.464, 0.0, 8.488], [-4.464, -4.208, 8.488], [-7.44, -4.208, 8.488], [-1.488, 0.0, 8.488], [-7.44, 0.0, 8.488], [-5.943, -4.189, 9.942], [-0.013, -0.008, 9.946], [-5.95, 0.006, 9.962], [-8.907, -2.095, 9.935], [-3.001, 2.104, 9.968], [-2.989, -2.102, 10.009], [-10.369, -2.115, 11.476], [-4.466, 2.099, 11.614], [-4.448, -2.117, 11.666], [-7.453, -2.115, 11.537], [-7.494, -6.314, 11.518], [-1.532, -2.106, 11.61], [-7.366, -4.21, 11.424], [-1.453, 0.001, 11.442], [-7.36, -0.006, 11.468], [-10.508, -4.219, 11.434], [-4.533, -0.012, 11.463], [-4.505, -4.216, 11.437], [-8.939, -4.203, 12.719], [-2.987, 0.018, 12.794], [-8.914, -0.013, 12.776], [-6.05, -2.224, 12.963], [-5.924, -6.255, 12.708], [-5.945, 2.228, 12.973], [-11.063, -4.953, 14.703], [-14.013, -9.085, 15.058], [-10.073, -7.706, 15.018], [-18.096, -10.532, 14.599], [-13.009, -11.816, 14.742], [-14.998, -6.295, 14.71], [-13.552, -4.18, 15.047], [-16.488, -8.405, 14.992], [-12.62, -7.015, 14.678], [-8.6, -5.667, 14.806], [-15.485, -11.144, 14.794], [-11.447, -9.771, 14.686], [-13.033, -5.608, 16.918], [-16.038, -9.81, 16.952], [-12.04, -8.388, 16.948], [-14.014, -2.755, 16.968], [-15.026, -12.595, 16.88], [-17.002, -6.967, 16.908], [-11.532, -3.474, 16.898], [-14.504, -7.667, 16.96], [-10.577, -6.274, 16.925], [-18.515, -9.094, 16.894], [-13.513, -10.505, 16.938], [-15.537, -4.9, 16.964], [-11.054, -4.88, 19.011], [-14.03, -9.089, 19.011], [-10.062, -7.686, 19.011], [-17.998, -10.492, 19.011], [-13.038, -11.894, 19.011], [-15.022, -6.283, 19.011], [-13.534, -4.179, 19.011], [-16.51, -8.387, 19.011], [-12.542, -6.984, 19.011], [-8.574, -5.582, 19.011], [-15.518, -11.193, 19.011], [-11.55, -9.79, 19.011], [-13.038, -5.582, 21.094], [-16.014, -9.79, 21.094], [-12.046, -8.387, 21.094], [-14.03, -2.776, 21.094], [-15.022, -12.596, 21.094], [-17.006, -6.984, 21.094], [-11.55, -3.477, 21.094], [-14.526, -7.686, 21.094], [-10.558, -6.283, 21.094], [-18.494, -9.089, 21.094], [-13.534, -10.492, 21.094], [-15.518, -4.88, 21.094]]}, "notes_on_the_results": {"warnings": ["Some of the ceramic's atoms have moments in the joined cell, so its bare slab was relaxed with spin too, from those moments. That lowered it by 0.28 J/m², with moments that ended at up to 0.44 μB. The work to part allows for this, though only roughly, since the two cells' moments needn't be arranged alike. The ceramic's surface energy doesn't."]}, "run_times": ["search of a film's placings with PET-MAD (102 atoms): 65 s on 16 vCPUs (AMD EPYC).", "r²SCAN+rVV10 relaxation of a slab in our DFT code (102 atoms): 795 s on 60 vCPUs (AMD EPYC).", "r²SCAN+rVV10 relaxation of a slab in our DFT code, 7 runs (48 to 54 atoms): 81 to 1,730 s each on 16 vCPUs (AMD EPYC, Intel Xeon)."]}